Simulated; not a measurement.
{"formula": "KCoF3", "space_group": "Pm-3m", "property": "infrared spectrum", "method": {"name": "r²SCAN+U (U = 2.3 eV on Co), from the harmonic vibrations at Γ and the Born charges, with those charges from Berry phases, and with the electronic permittivity in HSE06", "program": "dft", "known_error": "In our tests of r²SCAN on 200 measured infrared and Raman lines of 41 crystals, half of the frequencies were within 1.6% and nine in ten within 7%, soft ones worst, but no intensity was compared with a measurement; none of those tests was on a magnet."}, "notes": ["In our tests HSE06's electronic permittivity was 5% below the measured one in MnO, and 7 to 25% below PBEsol+U's in four oxides.", "By symmetry, the optical modes are 3T1u, seen in infrared spectra alone; and T2u, seen in neither.", "Only a few kinds of bond are examined in naming a mode's motion, so it may also stretch others.", "The magnetic order has less symmetry than the atoms, and the modes are averaged over its domains, so any splitting that it causes is left out.", "The lines are at their harmonic, transverse frequencies. Stability away from Γ wasn't calculated. Intensities are areas, averaged over directions and for a mole of the formula as it's written. A relative one has the largest as 100, and is null where symmetry forbids the line. Only the main shares of the kinetic energy are given.", "The remaining notes are on the crystal's structure and ground state.", "In our tests on five chlorides and bromides, the gap in r²SCAN with a U was up to 1.5 eV too narrow. We have tested no fluoride, whose gap may be several eV too narrow.", "r²SCAN+U can choose the wrong magnetic order, or give one to a crystal that really has none."], "values": {"infrared_active_lines": 3, "strongest_line_cm-1": 443, "its_intensity_km_per_mol": 573, "total_intensity_km_per_mol": 1050, "highest_polar_longitudinal_frequency_cm-1": 527, "lines": [{"frequency_cm-1": 128, "symmetry": "T1u", "relative_intensity": 28, "raman_active": false, "kinetic_energy": "K 75%"}, {"frequency_cm-1": 167, "symmetry": "T2u", "relative_intensity": null, "raman_active": false, "kinetic_energy": "F 100%"}, {"frequency_cm-1": 217, "symmetry": "T1u", "relative_intensity": 56, "raman_active": false, "kinetic_energy": "F 65%, Co 35%"}, {"frequency_cm-1": 443, "symmetry": "T1u", "relative_intensity": 100, "raman_active": false, "kinetic_energy": "F 84%, Co 16%", "motion": "stretches Co–F"}]}, "structure": {"cell": {"a": 4.064}, "sites": [["K", "1a", 0, 0, 0], ["Co", "1b", 0.5, 0.5, 0.5], ["F", "3c", 0, 0.5, 0.5]], "relaxed_in": "r²SCAN+U (U = 2.3 eV on Co)", "starting_structure": "a measured one from the Crystallography Open Database"}, "measured": ["The measured highest infrared-active phonon that isn't an LO mode is 423 cm⁻¹, at room temperature, by infrared reflectivity, on a single crystal (Dubrovin, thesis, 2021).", "A measured frequency includes anharmonicity, which a harmonic one leaves out, and a mode that the measurement doesn't see can lie higher."], "ground_state": {"method": "r²SCAN+U", "program": "dft", "energy_above_hull_meV_per_atom": 0, "magnetic_order": "antiferromagnetic"}, "notes_on_the_results": {"notes": ["The Born charges, as means over directions and each element's atoms, are 1.19 for K, 2.24 for Co and −1.14 for F. A line's dipole needn't follow from the mean Born charges, since their principal values run from −1.77 to −0.83 for F. A flat surface's strongest phonon polariton, at which the permittivity is −1, lies at 499 cm⁻¹."]}, "run_times": {"this_property": ["r²SCAN+U finite-difference Γ-point phonons with their ground state (10 atoms, 4×4×4 k-mesh, spin-polarised): 41 s on 16 vCPUs (AMD EPYC).", "r²SCAN+U single point with Berry-phase polarisation, 5 runs (10 atoms, 4×4×4 k-mesh, spin-polarised): 8 to 25 s each on 4 vCPUs (AMD EPYC), summing to 93 s.", "HSE06 single point (10 atoms, 16 k-points, spin-polarised): 19 s on 16 vCPUs (AMD EPYC).", "HSE06 DFPT permittivity and Born charges with their ground state (10 atoms, 16 k-points, further k-points of its own for the field's response, spin-polarised): 55 s on 16 vCPUs (AMD EPYC).", "Together these used 37 vCPU-minutes."]}}